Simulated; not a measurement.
{"series": "cyclo[C(CHC)CHCCHCHCH]* → cyclo[C(CHC)CCCHCHCH]* + H*, on the clean faces of conductors", "what_changes": "the face", "about": "These values are gathered from the members' own records, and the series may have further members that aren't given here. A pair of members is compared in the methods that have both. The methods disagree on it if two put it in opposite orders, each by more than any stated margin, and it's otherwise too close to tell if one is within that margin. Signs are counted likewise. A percentage is null where the mean size is within the margin. Agreement between methods doesn't show that they're right.", "quantities": [{"quantity": "the reaction's energy, in eV", "methods_and_checks": ["Plane-wave PAW DFT. rev-vdW-DF2 made the structures and vibrations, from starts that learned potentials proposed, and r²SCAN+rVV10, optB88-vdW and RPBE are single points on those structures. optB88-vdW is close kin to rev-vdW-DF2, so their agreement shows little, and RPBE has no dispersion, so it binds large fragments too weakly. A star marks what is adsorbed. Each fragment is alone in its cell on a clean face, where a film that grows is crowded and rough. Energies are electronic, with no zero-point energy unless they say so. Against 9 binding energies of H, O and small molecules on Ru, Rh and Ir, derived from measurements, the mean absolute error was 0.33 eV (29% of the mean size) in rev-vdW-DF2, 0.49 (43%) in r²SCAN+rVV10, 0.33 (29%) in optB88-vdW and 0.29 (25%) in RPBE. In rev-vdW-DF2, all of them were too strong. RPBE's error is mostly that of NH₃ and two alkanes, which it binds too weakly or not at all. In rev-vdW-DF2, 7 differences between them of over 0.2 eV (0.61 on average) were 25% off, and 100% had the right sign. So rev-vdW-DF2 missed our pass mark (0.2 eV and 25%, with differences under 50% off and 85% right in sign). Trends between faces are barely tested. No measured case had a halogen, a precursor or a large ligand, or was on Mo or a compound."], "members": [{"member": "Ru(0001)", "rev-vdW-DF2": 0.22, "r²SCAN+rVV10": 0.25, "optB88-vdW": 0.12, "RPBE": -0.21}, {"member": "Ru(10-11)", "rev-vdW-DF2": -0.19, "r²SCAN+rVV10": -0.26, "optB88-vdW": -0.15, "RPBE": -0.17}], "agreement": {"margin": 0.05, "all methods but RPBE": {"on_each_member's_sign": {"agree": 2, "disagree": 0}, "on_each_pair's_order": {"agree": 1, "disagree": 0}}, "all methods": {"on_each_member's_sign": {"agree": 1, "disagree": 1}, "on_each_pair's_order": {"agree": 0, "disagree": 0, "too_close_to_tell": 1}}, "r²SCAN+rVV10 against rev-vdW-DF2": {"on_each_member's_sign": {"agree": 2, "disagree": 0}, "on_each_pair's_order": {"agree": 1, "disagree": 0}, "mean_difference": -0.02, "mean_absolute_difference_as_percent_of_the_mean_size": 24.4, "mean_absolute_difference_in_changes_between_members_as_percent_of_their_mean_size": 24.4}, "optB88-vdW against rev-vdW-DF2": {"on_each_member's_sign": {"agree": 2, "disagree": 0}, "on_each_pair's_order": {"agree": 1, "disagree": 0}, "mean_difference": -0.03, "mean_absolute_difference_as_percent_of_the_mean_size": 34.1, "mean_absolute_difference_in_changes_between_members_as_percent_of_their_mean_size": 34.1}, "RPBE against rev-vdW-DF2": {"on_each_member's_sign": {"agree": 1, "disagree": 1}, "on_each_pair's_order": {"agree": 0, "disagree": 0, "too_close_to_tell": 1}, "mean_difference": -0.205, "mean_absolute_difference_as_percent_of_the_mean_size": 109.8, "mean_absolute_difference_in_changes_between_members_as_percent_of_their_mean_size": 109.8}}}, {"quantity": "the barrier, as the rise from the reactants to the highest of them, the top and the products, in eV", "methods_and_checks": ["Plane-wave PAW DFT. rev-vdW-DF2 made the structures and vibrations, from starts that learned potentials proposed, and r²SCAN+rVV10, optB88-vdW and RPBE are single points on those structures. optB88-vdW is close kin to rev-vdW-DF2, so their agreement shows little, and RPBE has no dispersion, so it binds large fragments too weakly. A star marks what is adsorbed. Each fragment is alone in its cell on a clean face, where a film that grows is crowded and rough. Energies are electronic, with no zero-point energy unless they say so. Against 15 barriers of small molecules on Ru, Rh, Ir and NiAl, derived from measurements (three are those of functionals that match molecular beams, one of them RPBE), the mean absolute error was 0.41 eV (46% of the mean size) in rev-vdW-DF2, 0.50 (55%) in r²SCAN+rVV10, 0.35 (39%) in optB88-vdW and 0.16 (18%) in RPBE. On average rev-vdW-DF2 put the 7 from the gas 0.56 eV (77%) too low, the 5 splittings on the surface 0.29 eV (31%) too low and the 3 recombinations 0.28 eV (22%) too high. In rev-vdW-DF2, 29 differences between them of over 0.2 eV (0.87 on average) were 58% off, and 86% had the right sign. So rev-vdW-DF2 missed our pass mark (0.2 eV and 25%, with differences under 50% off and 85% right in sign). RPBE met it. Trends between faces are barely tested. No measured case had a halogen, a precursor or a large ligand, or was on Mo or a silicide."], "members": [{"member": "Ru(0001)", "rev-vdW-DF2": 0.87, "r²SCAN+rVV10": 0.91, "optB88-vdW": 0.78, "RPBE": 0.48}, {"member": "Ru(10-11)", "rev-vdW-DF2": 0.62, "r²SCAN+rVV10": 0.63, "optB88-vdW": 0.65, "RPBE": 0.65}], "agreement": {"margin": 0.05, "all methods but RPBE": {"on_each_member's_sign": {"agree": 2, "disagree": 0}, "on_each_pair's_order": {"agree": 1, "disagree": 0}}, "all methods": {"on_each_member's_sign": {"agree": 2, "disagree": 0}, "on_each_pair's_order": {"agree": 0, "disagree": 1}}, "r²SCAN+rVV10 against rev-vdW-DF2": {"on_each_member's_sign": {"agree": 2, "disagree": 0}, "on_each_pair's_order": {"agree": 1, "disagree": 0}, "mean_difference": 0.025, "mean_absolute_difference_as_percent_of_the_mean_size": 3.4, "mean_absolute_difference_in_changes_between_members_as_percent_of_their_mean_size": 12.0}, "optB88-vdW against rev-vdW-DF2": {"on_each_member's_sign": {"agree": 2, "disagree": 0}, "on_each_pair's_order": {"agree": 1, "disagree": 0}, "mean_difference": -0.03, "mean_absolute_difference_as_percent_of_the_mean_size": 8.1, "mean_absolute_difference_in_changes_between_members_as_percent_of_their_mean_size": 48.0}, "RPBE against rev-vdW-DF2": {"on_each_member's_sign": {"agree": 2, "disagree": 0}, "on_each_pair's_order": {"agree": 0, "disagree": 1}, "mean_difference": -0.18, "mean_absolute_difference_as_percent_of_the_mean_size": 28.2, "mean_absolute_difference_in_changes_between_members_as_percent_of_their_mean_size": 168.0}}}]}